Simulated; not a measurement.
{"what": "The passage of one K atom through hexagonal bilayer SiO₂ with no defect.", "series": ["Metals through hexagonal bilayer SiO₂ with no defect (the metal changes)", "K through openings in hexagonal bilayer SiO₂ (the opening changes)", "K through sheets with no defect (the sheet changes)"], "method": "Plane-wave PAW DFT in our DFT code, with a smooth cutoff about 540 eV, Gaussian smearing of 0.01 eV, a dipole correction and a search for lower electronic states at each minimum and top. Structures, and every value that names no other method, are from r²SCAN+rVV10 on Γ alone, at its own lattice constant. The values of HSE06+rVV10, rev-vdW-DF2, RPBE are single points at those structures, and not their own minima or saddles. HSE06's rVV10 has our DFT code's own fitted damping. RPBE has no dispersion. The periodic cell is neutral, with one guest, and the sheet free-standing, with no substrate, metal film or field. Energies are static, with no zero-point or thermal terms, and with collinear spin and no spin–orbit coupling.", "search": "The learned potential PET-MAD-S 1.6 proposed the structures: it dropped the atom on up to ten spots of each face (or of one, where they're alike) and put it at 16 random places in the sheet, all within 3.2 Å of the cell's middle, and relaxed 5 ways through, of which 1 had its minima relaxed in DFT. The minima and tops given here were then relaxed in r²SCAN+rVV10, with every atom free and the cell fixed, the tops by a climbing elastic band. The atom was also dropped on any of the usual sites that those lacked in r²SCAN+rVV10 itself. The path is the lowest over all those hops, which may be joined through copies by symmetry. Hops that looked far lower than the highest weren't climbed. No path was tried on which the atom stays behind in place of one of the sheet's, so a lower route may exist.", "lab_check": "The barriers are unchecked, as we found no measured one for a metal's passage through a known opening. Against related measurements, mostly on supported sheets or bulk crystals, r²SCAN+rVV10 missed two of our marks. Taking a top under the free atom's energy plus 0.3 eV as passable, it gave 4 of 5 reported outcomes (3 of them inferred with DFT's help), but not the only one that was blocked, Au at bilayer silica. For K on graphene it gave a binding 46% (0.46 eV) stronger, and a height just over 7% lower, than those on graphite, against marks of 25% and 7%. It met our marks on 6 bond lengths in graphene's holes (1.2% off on average; 4 are EXAFS fits of N-doped carbon powders) and on adatoms' sites and magnetism (5 of 6 right, but not Co's site).", "known_errors": "The search can miss a lower path or minimum. A second one, with other random starts and twice the effort, moved 5 of 58 random cases' barriers by over 0.1 eV: one down by 0.4 eV (53%), and four up by 8 to 14%. Another learned potential led DFT to a barrier over 0.1 eV lower in 2 of 27 (by 4 to 5%), and to such a deeper minimum in 1 of 28 (by 7% of its binding). Cells about twice as large moved 10 barriers by 0.05 eV on average (1.5% of their mean, but 45% of the smallest), and their binding energies by up to 7%, though the cases that depend most on the k-mesh weren't among them. In 4 cases VASP, on the same structures, differed by up to 0.02 eV in the barrier (at most 8%) and up to 0.13 eV in the binding energy (29% of that one).", "definitions": "A minimum counts if the guest has pulled none of the sheet's atoms from its place, or else only where no other was found. A landing is the lowest such one that an atom dropped from that side relaxed into, which can lie within the sheet, or at which the proposed paths stopped at over 2.6 Å from the middle on that side, if the way from there has the same top. A barrier is the path's top over that landing, so it leaves out the energy to get away again afterwards. The binding energy is the free atom's and the empty sheet's, less that of the deepest minimum that counts, which needn't lie on the path. A height is over the sheet's middle plane, as that lies about the atom. The solid metal is bcc K.", "empty_sheet": {"cell": "Si28O56", "unstrained_lattice_constant_A": 5.262, "faces_are_alike": true, "widest_straight_channel_radius_to_the_nuclei_A": 2.62, "cell_moment_muB": {"r²SCAN+rVV10": 0.0, "HSE06+rVV10": 0.0, "rev-vdW-DF2": 0.0, "RPBE": 0.0}, "highest_filled_and_lowest_empty_level_from_the_upper_vacuum_eV": {"r²SCAN+rVV10": [-8.43, -2.34], "HSE06+rVV10": [-9.31, -2.25]}}, "free_atom_moment_muB": {"r²SCAN+rVV10": 1.0, "HSE06+rVV10": 1.0, "rev-vdW-DF2": 1.0, "RPBE": 1.0}, "energies": {"barrier_from_above_eV": {"r²SCAN+rVV10": 1.08, "HSE06+rVV10": 1.14, "rev-vdW-DF2": 1.17, "RPBE": 1.58}, "binding_energy_eV": {"r²SCAN+rVV10": 0.6, "HSE06+rVV10": 0.45, "rev-vdW-DF2": 0.72, "RPBE": 0.08}, "top_over_the_free_atom_eV": {"r²SCAN+rVV10": 0.48, "HSE06+rVV10": 0.69, "rev-vdW-DF2": 0.45, "RPBE": 1.51}, "deepest_minimum_over_the_solid_metal_eV": {"r²SCAN+rVV10": 0.32}, "top_over_the_solid_metal_eV": {"r²SCAN+rVV10": 1.4}}, "agreement": {"barrier_from_above": "The 4 functionals span 0.50 eV (46% of r²SCAN+rVV10's value), and agree on the sign.", "binding_energy": "The 4 functionals span 0.64 eV (107% of r²SCAN+rVV10's value), and agree on the sign.", "top_over_the_free_atom": "The 4 functionals span 1.06 eV (221% of r²SCAN+rVV10's value), and agree on the sign."}, "rates": {"about": "log₁₀ of the passages a second of an atom at the upper landing, by Arrhenius's law with an assumed, and not calculated, attempt frequency of 10¹³ per second. It leaves out getting away on the far side, and the atom's leaving by easier ways.", "at_100_C": {"r²SCAN+rVV10": -1.6, "HSE06+rVV10": -2.4, "rev-vdW-DF2": -2.8, "RPBE": -8.3, "spread_in_decades": 6.8}, "at_400_C": {"r²SCAN+rVV10": 4.9, "HSE06+rVV10": 4.5, "rev-vdW-DF2": 4.2, "RPBE": 1.2, "spread_in_decades": 3.7}}, "landing_from_above": {"height_A": 3.55, "nearest_neighbours_A": {"O": [2.92, 2.93, 2.93, 2.93, 2.93, 2.93], "Si": [3.62, 3.62, 3.62, 3.62, 3.62, 3.62]}, "guest_hirshfeld_moment_muB": 0.18, "guest_bader_charge_e": 0.78, "largest_move_of_a_sheet_atom_A": 0.06, "cell_moment_muB": {"r²SCAN+rVV10": 1.0, "HSE06+rVV10": 1.0, "rev-vdW-DF2": 0.54, "RPBE": 0.0}, "highest_filled_and_lowest_empty_level_from_the_upper_vacuum_eV": {"r²SCAN+rVV10": [-2.12, -1.97], "HSE06+rVV10": [-2.2, -2.01]}}, "top_of_the_path": {"height_A": 1.61, "nearest_neighbours_A": {"O": [2.66, 2.66, 2.66, 2.66, 2.66, 2.66], "Si": [3.09, 3.09, 3.09, 3.09, 3.09, 3.09]}, "guest_hirshfeld_moment_muB": 0.06, "guest_bader_charge_e": 0.82, "largest_move_of_a_sheet_atom_A": 0.05, "cell_moment_muB": {"r²SCAN+rVV10": 1.0, "HSE06+rVV10": 1.0, "rev-vdW-DF2": 0.96, "RPBE": 0.0}, "highest_filled_and_lowest_empty_level_from_the_upper_vacuum_eV": {"r²SCAN+rVV10": [-2.36, -2.27], "HSE06+rVV10": [-2.41, -2.26]}, "energy_of_bending_the_sheet_alone_eV": 0.41}, "path": {"about": "From above to below, in r²SCAN+rVV10. Energies count from the landing from above, and the images' include the smearing's entropy.", "steps": [{"minimum_eV": 0.0, "height_A": 3.55, "nearest_neighbours_A": {"O": [2.92, 2.93, 2.93, 2.93, 2.93, 2.93], "Si": [3.62, 3.62, 3.62, 3.62, 3.62, 3.62]}}, {"hop": "climbed", "top_eV": 1.08, "images_height_A": [3.55, 2.94, 2.28, 1.61, 1.07, 0.51, 0.0], "images_eV": [0.0, 0.22, 0.79, 1.08, 0.98, 0.85, 0.82], "images_cell_moment_muB": [1.0, 1.0, 1.0, 1.0, 1.0, 1.0, 1.0]}, {"minimum_eV": 0.82, "height_A": 0.0, "nearest_neighbours_A": {"O": [2.98, 2.98, 2.98, 2.98, 2.99, 2.99], "Si": [3.46, 3.46, 3.46, 3.46, 3.46, 3.46]}}, {"hop": "a copy of another by symmetry", "top_eV": 1.08, "images_height_A": [-0.0, -0.51, -1.07, -1.61, -2.28, -2.94, -3.55], "images_eV": [0.82, 0.85, 0.98, 1.08, 0.79, 0.22, 0.0], "images_cell_moment_muB": [1.0, 1.0, 1.0, 1.0, 1.0, 1.0, 1.0]}, {"minimum_eV": 0.0, "height_A": -3.55, "nearest_neighbours_A": {"O": [2.92, 2.93, 2.93, 2.93, 2.93, 2.93], "Si": [3.62, 3.62, 3.62, 3.62, 3.62, 3.62]}}]}, "structures": {"about": "Cartesian positions in Å, from r²SCAN+rVV10, of the guest and of 24 of the sheet's atoms about its way.", "cell": [[13.155, 4.557, 0.0], [-10.524, 9.114, 0.0], [0.0, 0.0, 18.0]], "empty": ["Si 0.00 3.04 1.61", "O 0.00 3.04 0.00", "Si 0.00 3.04 -1.61", "Si 2.63 1.52 1.61", "O 2.63 1.52 0.00", "Si 2.63 1.52 -1.61", "O 1.32 2.29 2.15", "O 1.31 2.26 -2.15", "O 2.62 0.00 2.15", "O 2.65 0.00 -2.15", "O -1.31 2.27 2.15", "O -1.32 2.29 -2.15", "Si -2.63 -1.52 1.61", "Si -2.63 -1.52 -1.61", "Si 0.00 -3.04 1.61", "O 0.00 -3.04 0.00", "Si 0.00 -3.04 -1.61", "O -1.31 -2.27 2.15", "O -1.32 -2.29 -2.15", "O -2.64 0.00 2.15", "O -2.62 0.00 -2.15", "O 2.63 -1.52 0.00", "O 1.32 -2.29 2.15", "O 1.31 -2.26 -2.15"], "landing_from_above": ["K 0.00 0.00 3.54", "Si 0.00 3.05 1.59", "O 0.00 3.03 -0.01", "Si 0.00 3.04 -1.63", "Si 2.64 1.52 1.59", "O 2.63 1.51 -0.01", "Si 2.63 1.52 -1.63", "O 1.29 2.24 2.17", "O 1.33 2.30 -2.16", "O 2.58 0.00 2.17", "O 2.61 0.00 -2.16", "O -1.29 2.24 2.17", "O -1.30 2.26 -2.16", "Si -2.64 -1.52 1.59", "Si -2.63 -1.52 -1.63", "Si 0.00 -3.05 1.59", "O 0.00 -3.03 -0.01", "Si 0.00 -3.04 -1.63", "O -1.29 -2.23 2.17", "O -1.30 -2.26 -2.16", "O -2.58 0.00 2.17", "O -2.66 0.00 -2.16", "O 2.63 -1.52 -0.01", "O 1.29 -2.24 2.17", "O 1.33 -2.31 -2.16"], "top_of_the_path": ["K 0.00 0.00 1.60", "Si -0.01 3.09 1.60", "O 0.00 3.03 -0.01", "Si 0.00 3.04 -1.63", "Si 2.67 1.55 1.60", "O 2.62 1.52 -0.01", "Si 2.63 1.52 -1.63", "O 1.30 2.26 2.13", "O 1.32 2.30 -2.16", "O 2.60 0.01 2.13", "O 2.62 0.00 -2.16", "O -1.31 2.25 2.13", "O -1.31 2.26 -2.16", "Si -2.67 -1.55 1.60", "Si -2.63 -1.52 -1.63", "Si 0.01 -3.09 1.60", "O 0.01 -3.03 -0.01", "Si 0.00 -3.04 -1.63", "O -1.30 -2.26 2.13", "O -1.31 -2.27 -2.16", "O -2.60 -0.01 2.13", "O -2.65 0.00 -2.16", "O 2.63 -1.51 -0.01", "O 1.31 -2.25 2.13", "O 1.33 -2.29 -2.16"]}, "run_times": ["relaxation with r²SCAN+rVV10 in our DFT code (12 atoms): 12 s on 8 vCPUs (AMD EPYC).", "starting structures, relaxed by the learned potential PET-MAD-S 1.6 (84 atoms): 62 s on 4 vCPUs (AMD EPYC).", "r²SCAN+rVV10 relaxations in our DFT code, with searches for lower electronic states, 6 runs (84 to 85 atoms): 29 to 232 s each on 16 vCPUs (AMD EPYC, Intel Xeon).", "a search for resting places and paths, by the learned potential PET-MAD-S 1.6 (85 atoms): 854 s on 8 vCPUs (AMD EPYC).", "r²SCAN+rVV10 climbing elastic band in our DFT code, with a search for lower electronic states at its top (85 atoms): 640 s on 16 vCPUs (AMD EPYC).", "single points in our DFT code, with searches for lower electronic states, by r²SCAN+rVV10, rev-vdW-DF2, RPBE, 4 runs (1 to 85 atoms): 37 to 205 s each on 16 vCPUs (AMD EPYC).", "HSE06+rVV10 single point in our DFT code, started from r²SCAN+rVV10's, with searches for lower electronic states, 4 runs (1 to 85 atoms): 16 to 18 s each on one H200.", "single points in our DFT code, with searches for lower electronic states, by r²SCAN+rVV10 (84 atoms): 59 s on 16 vCPUs (Intel Xeon).", "r²SCAN+rVV10 relaxation of the solid metal in our DFT code (1 atoms): 11 s on 8 vCPUs (AMD EPYC)."]}